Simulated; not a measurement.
{"formula": "CuHfF6", "space_group": "C2/m", "property": "magnetic ground state among collinear orders", "method": {"name": "r²SCAN", "program": "dft", "known_error": "On insulators without a U in our tests, it told rightly whether a magnet has a net moment or is an antiferromagnet in 124 of 135, missed measured ordered moments by 0.4 μB on average, and gave an order to 9 of 22 that really have none. Its competing phases and elements may have used one too. Put on one zero, their energies agreed within 0.13 meV per atom in nine of ten, but about one magnetic run in fifty ended in another state."}, "notes": ["The moments are spins alone, and a site's is that within a sphere whose radius is about 0.4 of its atom's shortest bond.", "A label such as F1 counts that element's sites, in the structure's order.", "The values with spin–orbit coupling rest on a further run, with no atom moved and the spins started along c. All the others leave it out."], "caution": "Some of these results are doubtful; see the notes after them.", "values": {"magnetic_order": "antiferromagnetic", "kind_of_order_is_decided_in_this_method": true, "net_moment_μB_per_formula_unit": 0.0, "site_moments_μB": {"Cu": [0.82, -0.82], "F1": [0.03, -0.03], "F2": [0.04, -0.04]}, "with_spin_orbit": {"sizes_of_spin_moments_μB": {"Cu": 0.81}}, "without_it_on_the_same_k_points": {"sizes_of_spin_moments_μB": {"Cu": 0.82}}, "list_of_orders": [{"order": "the ground state's order (spins opposed in half of the Cu–Cu pairs at 5.53 Å and all at 5.58 Å)", "energy_meV_per_magnetic_atom": -2.2}, {"order": "spins opposed in half of the Cu–Cu pairs at 5.53 Å and none at 5.58 Å", "energy_meV_per_magnetic_atom": -2.2}, {"order": "spins opposed in all of the Cu–Cu pairs at 5.53 Å and none at 5.58 Å", "energy_meV_per_magnetic_atom": 0.0}, {"order": "parallel spins", "energy_meV_per_magnetic_atom": 0}]}, "structure": {"cell": {"a": 7.728, "b": 7.902, "c": 5.583, "beta": 132.77}, "sites": [["Cu", "2a", 0, 0, 0], ["Hf", "2b", 0, 0.5, 0], ["F", "4g", 0, 0.2459, 0], ["F", "4i", 0.2003, 0, 0.9131], ["F", "4i", 0.3095, 0, 0.5248]], "relaxed_in": "r²SCAN", "starting_structure": "a calculated one, made by putting other elements into a structure from the Materials Project or the Crystallography Open Database and relaxing it with the learned potential PET-OMat"}, "ground_state": {"method": "r²SCAN", "program": "dft", "energy_above_hull_meV_per_atom": 47}, "notes_on_the_results": {"notes": ["By their coarse meshes of k-points, the list's energies can be several meV off.", "Started from a learned potential's guess instead, DFT relaxes the crystal into another form, with space group P-1 and 14.12 Å³ per atom, which is 6 meV per atom lower, and which the energy above the hull doesn't count. That form is antiferromagnetic, with moments of up to 0.81 μB within atomic spheres.", "Spins are opposed in half of the Cu–Cu pairs at 5.53 Å and in all at 5.58 Å. The spins form alternating (1 1 −1) layers, 4.6 Å apart.", "This is the lowest state found from seven collinear starts. The list's distances and energies, per Cu, are from rougher runs with fewer k-points, on the structure relaxed from parallel spins. With the full k-points, and relaxed only where that promised a gain, this state lies 2.2 meV per Cu below parallel spins. Relaxing this order promised next to no gain, so its structure is the one to which the parallel start relaxed. The list leaves out further states, from +0.1 up.", "Without a U, the gap in r²SCAN of a compound with moments on an open d shell can be several times too narrow."]}}